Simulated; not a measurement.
{"formula": "Ca2Ag3In2", "space_group": "C2/m", "property": "optical response and colour of a metal", "method": {"name": "r²SCAN", "program": "dft", "known_error": "In our tests on 21 metals, its reflectance near 633 nm missed the measured one by 4 percentage points in the median, but by 19 to 28 in copper, TiN and AuAl₂, and in an earlier test by 38 in VN."}, "notes": ["The spectrum is that of independent particles, without local fields or spin–orbit coupling. The free electrons' damping isn't calculated, but taken as 0.1 eV. The transitions between bands are smeared by 0.1 eV, and their lifetimes, which would smooth peaks and dips, are left out.", "A reflectance is a flat surface's at normal incidence, and the colour is that of its mirror reflection in daylight. They and ε are means over polarisations. The film is free-standing and has that mean ε, and the sunlight is AM1.5G. The sphere is far smaller than the wavelength, and a value for a range is a mean over photon energy.", "r²SCAN puts the filled d bands of Ag too high, so any transitions from them begin too low, in a true metal by some tenths of an eV.", "The lowest plasmon is taken as the first energy at which ε₁ rises through zero with an ε₂ under 2, or under 5 if that zero is sharp. The strongest peak of energy loss can lie far higher. Over 8 eV ε₁ often grazes zero, so the plasmon can be many eV wide, and another zero could have counted. Its energy hasn't been tested against measurement."], "values": {"unscreened_plasma_energy_of_free_electrons_eV": 4.37, "least_unscreened_plasma_energy_over_polarisations_eV": 2.98, "polarisation_of_plasmon_and_onset": "in the direction in which the crystal conducts best", "lowest_plasmon_eV": 8.98, "interband_onset_eV": null, "reflectance_percent": {"450 nm": 63, "550 nm": 72, "633 nm": 73, "650 nm": 73}, "permittivity_at_633_nm": {"ε1": -14, "ε2": 13}, "interband_ε2": {"0.5 eV": 76, "0.75 eV": 49, "1 eV": 53, "1.25 eV": 38, "1.5 eV": 23, "2 eV": 12, "3 eV": 5.0, "5 eV": 5.0}, "plasmonic_quality_−ε1/ε2_at_633_nm": 1.1, "colour_CIELAB": {"L*": 88, "a*": -1, "b*": 7, "C*": 7}, "sunlight_absorbed_by_an_opaque_piece_percent": 29, "daylight_through_a_10_nm_film_percent": 36, "width_of_hyperbolic_range_eV": 0.0, "absorption_of_a_small_sphere_in_water_um2_per_um3": {"400 to 700 nm": 28, "700 to 1350 nm": 3.5}, "mean_interband_ε2_from_800_to_2500_nm": 45}, "structure": {"cell": {"a": 11.326, "b": 4.509, "c": 7.192, "beta": 113.41}, "sites": [["Ca", "4i", 0.362, 0, 0.2382], ["Ag", "2a", 0, 0, 0], ["Ag", "4i", 0.101, 0, 0.4306], ["In", "4i", 0.3494, 0, 0.7642]], "relaxed_in": "r²SCAN", "starting_structure": "a calculated one from the Alexandria database"}, "ground_state": {"method": "r²SCAN", "program": "dft", "energy_above_hull_meV_per_atom": 57, "magnetic_order": "none"}, "notes_on_the_results": {"notes": ["The free electrons' plasma energy is 4.37 eV (5.6 along b, 4.1 at 50° from c and 3.0 at 27° from a). The plasmon is given for light polarised in the direction in which the crystal conducts best. That polarisation's ε₁ first rises through zero at 4.21 eV, but with an ε₂ of 4.0 that is too damped to count as a plasmon. With such a loss a zero counts only if its width is under a fifth of its energy, and this one's width is 3.88 eV. The lowest zero that is sharp, or has little loss, is the plasmon at 8.98 eV.", "Up to 8 eV, the mean ε₂ of the transitions between bands has a local peak of 5.0 at 5.0 eV. For light polarised in the direction in which the crystal conducts best, the ε₂ of the transitions between bands is already over 1 at 0.3 eV, the lowest energy that is looked at, so no onset is given. A clear window, in which it stays under 1 just above the plasmon, is looked for only where the plasmon lies under 5 eV.", "At 633 nm, by axis, ε is −18 + 14i at 46° from c, −16 + 9.9i along b and −8.6 + 15i at 23° from a. Depending on the polarisation, the reflectance runs from 63 to 78%, a contrast of 15 points.", "Between 0.5 and 5 eV, a small sphere of it in water absorbs with its most prominent peak at 3.39 eV, where its cross-section for each volume is 85 μm² per μm³ and ε is −3.7 + 3.6i for the polarisation that absorbs most. The sphere's plasmon needs ε₁ near −3.5 and a small ε₂.", "From 4.21 eV to 5.00 eV, ε₁ is negative for one polarisation and positive for another, and that is the widest of several such stretches. But to count as hyperbolic it has to be larger in size than ε₂ in both, and no such range is 0.05 eV wide. Within that stretch it comes nearest at 4.52 eV, where ε is −1.2 + 4.4i nearly perpendicular to the ab plane and 0.61 + 4.6i at 8° from a."]}, "run_times": {"this_property": ["r²SCAN single point with independent-particle optics (7 atoms, 392 k-points, 196-point k-mesh for the optics, 111 bands, k·p interpolation between the k-points): 1.8 min on 4 vCPUs (AMD EPYC)."]}}